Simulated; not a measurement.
{"formula": "RbPuAu2Sb2", "space_group": "P-3m1", "property": "Bader charges", "method": {"name": "r²SCAN+rVV10, with Bader's analysis of the density", "program": "our DFT code", "known_error": "In our tests on over 100 crystals, our DFT code's and VASP's mean charges of an element differed by 0.01 e in the median, and by about 0.3 e at most, in perchlorates, where our DFT code's match a calculation with all the electrons."}, "notes": ["A Bader charge is not an oxidation state: in a salt it's usually smaller, and in an alloy it also counts how the atoms share the space.", "Our own script averages the atoms' charges, and gives any maximum of the density on a bond between two like atoms of a non-metal or metalloid to those atoms.", "Electrons between the atoms, as in an electride, count as an atom's unless the density has a maximum there.", "The values leave out spin–orbit coupling.", "The remaining notes are on the crystal's structure and ground state.", "A partly filled 5f shell has several states in r²SCAN, and a calculation can end in one that is up to 0.1 eV per atom above the lowest, with another gap and another ranking of the magnetic orders. In our tests, r²SCAN's volumes for metals with moments on plutonium ran from 6% too small to 10% too large.", "The ground state's moments on plutonium are the spins alone, without the orbital moments that spin–orbit coupling brings. The real moments on plutonium, and their order, may be quite different, and in many such metals they vanish.", "DFT can miss strong correlation in the 5f bands of plutonium, so the real states at the Fermi level may be quite different.", "r²SCAN+rVV10 can give a metal moments that are too large, or that the real one lacks, and can choose the wrong order."], "caution": "The crystal's structure or ground state is in some doubt; see the notes after the results.", "values": {"mean_charges_e": {"Rb": 0.76, "Pu": 1.57, "Au": -0.85, "Sb": -0.32}, "mean_basin_volumes_Å3": {"Rb": 29.4, "Pu": 21.7, "Au": 28.5, "Sb": 33.6}}, "structure": {"cell": {"a": 4.641, "c": 9.399}, "sites": [["Rb", "1a", 0, 0, 0], ["Pu", "1b", 0, 0, 0.5], ["Au", "2d", "1/3", "2/3", 0.3152], ["Sb", "2d", "1/3", "2/3", 0.7243]], "relaxed_in": "r²SCAN+rVV10", "starting_structure": "a calculated one from the Alexandria database"}, "ground_state": {"method": "r²SCAN+rVV10", "program": "our DFT code", "energy_above_hull_meV_per_atom": 0, "magnetic_order": "antiferromagnetic"}, "notes_on_the_results": {"notes": ["The remaining notes are on the crystal's structure and ground state.", "The ground state's bands, in r²SCAN+rVV10, touch or overlap only slightly, and that functional can close a real gap."]}, "run_times": {"this_property": ["Our DFT code, r²SCAN+rVV10 single point with Bader charges (12 atoms, 288 k-points, spin-polarised): 2.3 min on 16 vCPUs (Intel Xeon)."]}}